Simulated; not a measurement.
{"formula": "Li2UI6", "space_group": "P-31c", "property": "electric field gradients and quadrupole couplings", "method": {"name": "r²SCAN+rVV10", "program": "dft", "known_error": "In our tests on 74 crystals, none a known magnet or with a U, 83 quadrupole couplings lay typically 10% from the measured ones, but small ones can be far off, and in four salts with nearly degenerate d orbitals Fe's Mössbauer splittings were mostly 1.6 to 3 times too large."}, "notes": ["The gradients are for atoms at rest. Vzz is the tensor's principal value of largest size. A coupling is the size of eQVzz/h, for the isotope's tabulated quadrupole moment Q (Stone, IAEA, INDC(NDS)-0833, 2021). A site's number counts its element's sites in the structure's order.", "Spin–orbit coupling is left out, which can move the gradients at and beside U and I. In our tests it moved some heavy elements' by next to nothing, and Bi's in Bi₂Se₃ by over half.", "The gradients are those of the magnetic state, whose order, uneven filling of the orbitals or slight distortion can give a site a gradient or an asymmetry that the structure's symmetry forbids. Where it makes a site's atoms differ, the largest is given. An NQR line leaves out the hyperfine field of that order, which would split it.", "The remaining notes are on the crystal's structure and ground state.", "A partly filled 5f shell has several states in r²SCAN, and a calculation can end in one that is up to 0.1 eV per atom above the lowest, with another gap and another ranking of the magnetic orders.", "The ground state's moments on uranium are the spins alone, without the orbital moments that spin–orbit coupling brings. The real moments on uranium, and their order, may be quite different, or they may vanish.", "r²SCAN puts the filled 5f levels of uranium too high and the empty ones too low, so the real gap may be much wider than r²SCAN's, as it was by 1.5 to 2 eV in our tests of three dioxides.", "With spin–orbit coupling a gap in r²SCAN+rVV10 is usually too narrow, so it needn't be nearer the real one than the gap without.", "r²SCAN+rVV10 can choose the wrong magnetic order, or give one to a crystal that really has none."], "caution": "The crystal's structure or ground state is in some doubt; see the notes after the results.", "structure": {"cell": {"a": 7.371, "c": 13.821}, "sites": [["Li", "2a", 0, 0, 0.25], ["Li", "2c", "1/3", "2/3", 0.25], ["U", "2d", "2/3", "1/3", 0.25], ["I", "12i", -0.0019, 0.3313, 0.6252]], "relaxed_in": "r²SCAN+rVV10", "starting_structure": "a calculated one from the Materials Project"}, "values": {"sites": {"Li1": {"Vzz_1e21_V_per_m2": 0.0}, "Li2": {"Vzz_1e21_V_per_m2": 0.0}, "U": {"Vzz_1e21_V_per_m2": null}, "I": {"Vzz_1e21_V_per_m2": 8.35, "asymmetry": 0.13, "Vzz_axis": "towards a neighbouring U", "isotope": "127I", "quadrupole_coupling_size_MHz": 139, "highest_NQR_line_MHz": 41.5}}}, "ground_state": {"method": "r²SCAN+rVV10", "program": "dft", "energy_above_hull_meV_per_atom": 0, "magnetic_order": "antiferromagnetic", "kind_of_order_is_decided_in_this_method": false}, "notes_on_the_results": {"notes": ["In 10²¹ V/m², Vzz comes out as +8.06 (asymmetry 0.15) at U. That isn't given as a value, since the f shell may be partly filled, and this calculation can't be relied on for which of its orbitals are filled.", "Among the atoms of I, Vzz lies along 6 different directions.", "By Löwdin's projections, I's p orbital along the axis of Vzz holds 1.69 electrons, and the two across it 1.82 each on average. These counts move charge from anions to cations, so they compare only between sites with like neighbours, and to about 0.03 electron. In our tests an imbalance of under 0.2 electron followed the gradient poorly.", "At Li1 and Li2, Vzz is under 0.005 in size, and is counted as zero.", "The remaining notes are on the crystal's structure and ground state.", "The magnetic order is undecided, since the lowest states are too close to rank with confidence.", "The gap depends on the order: in r²SCAN+rVV10 and on the same k-points, another state, with a net moment of 2.0 μB per formula unit, has a gap that is 0.06 eV narrower.", "A distortion to a lower symmetry strains the crystal by up to 0.3% and shifts atoms by up to 0.01 Å, which is averaged out in the structure that is given."]}, "run_times": {"this_property": ["r²SCAN+rVV10 single point with electric field gradients (36 atoms, 45 k-points, spin-polarised): 32 min on 16 vCPUs (AMD EPYC).", "r²SCAN+rVV10 single point (36 atoms, 45 k-points, spin-polarised): 30 min on 16 vCPUs (AMD EPYC).", "Together these used 17 vCPU-hours."]}}